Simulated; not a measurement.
{"formula": "La2ZrS5", "space_group": "Pnma", "property": "the gap in a hybrid that is tuned to an exact condition in this crystal", "method": {"name": "an optimally tuned hybrid, starting from the crystal as relaxed in r²SCAN", "program": "Our DFT code; Quantum ESPRESSO 7.5 and the patched development version 8.0dev_s227 for the tuning; Wannier90 4.0.3", "run_in": "an optimally tuned hybrid with spin–orbit coupling", "in_general": "It is a PBE-based variant of Wing et al.'s hybrid (arXiv:2012.03278). Exact exchange has a share 1/ε∞ at long range. At short range it is tuned until removing an electron from a valence Wannier function costs its level's depth. Elements beyond Ni bring spin–orbit coupling. On 16 simple solids' measured cells, ours missed measured gaps by 0.13 eV on average, 0.4 at worst, allowing for omitted zero-point motion. Quantum ESPRESSO gives the energies, Wannier90 the function, pydefect the images' term and our DFT code the bands. Our own scripts find the share and the function's level and spread, and take spin–orbit coupling and off-mesh edges from a simpler hybrid.", "caveats": ["With r²SCAN's permittivity in place of a hybrid's, this version's gaps lay 0.1 eV under the published method's on average in 16 solids, and 0.3 eV under at most."]}, "notes": ["The crystal as relaxed in r²SCAN was calculated, with no atom moved, in a hybrid based on PBE whose share of exact exchange changes smoothly with the distance between electrons, from one value to another, and is half-way at 1.3 Å. That distance, set by a range parameter of 0.2 per bohr, is held fixed. Quantum ESPRESSO and Wannier90 tuned the share, and our DFT code gave the bands.", "The share at short range was tuned on a Wannier function of the topmost isolated valence bands (15 per formula unit), the one whose mean level was highest in a first trial. Its centre is at S, and its spread is 2.74 Å².", "None of the solids behind this hybrid's stated error has an element beyond Ba, so its error here may be larger."], "values": {"band_gap_by_the_optimally_tuned_hybrid_in_eV": 2.02, "excess_of_the_least_direct_gap_over_the_band_gap_by_the_optimally_tuned_hybrid_in_eV": 0, "tuned_share_of_exact_exchange_at_short_range_in_%": 24.5, "spread_of_the_Wannier_function_that_it's_tuned_on_in_Å²": 2.74}, "structure": {"cell": {"a": 11.599, "b": 8.224, "c": 7.445}, "sites": [["La", "8d", 0.1724, 0.0013, 0.0529], ["Zr", "4c", 0.0093, 0.25, 0.5729], ["S", "4c", 0.0046, 0.25, 0.9417], ["S", "4c", 0.19, 0.25, 0.3576], ["S", "4c", 0.2932, 0.25, 0.8368], ["S", "8d", 0.0762, 0.5339, 0.6739]], "relaxed_in": "r²SCAN", "starting_structure": "a measured one from the Crystallography Open Database"}, "notes_on_the_results": {"notes": ["At long range the share is 12.2%, the inverse of the electronic permittivity, which by perturbation theory in r²SCAN is 8.19, the mean of the principal values 7.97, 8.00 and 8.60.", "In exact theory, taking an electron out of the highest filled level costs just that level's depth. A solid's bands are too spread out to show whether a hybrid obeys this, so it is asked of the function. In a cell of 64 atoms, with 0.22 eV added for the hole's periodic images, taking the electron out cost 0.06 eV more than the depth at a share of 21%, and 0.01 eV less than the depth at a share of 25%. A straight line through those gives the tuned share, 24.5%. An error of a tenth in the images' term would move that by 1.2 points.", "Band gap in the tuned hybrid, with spin–orbit coupling: 2.02 eV, direct, at Γ. Without the coupling the band gap is 2.03 eV. The change that the coupling makes was found on a coarser k-mesh."]}, "run_times": {"this_calculation": ["Our DFT code, r²SCAN DFPT permittivity and Born charges with their ground state (32 atoms, 36 k-points, further k-points of its own for the field's response): 2.7 min on 16 vCPUs (AMD EPYC).", "pydefect, image-charge correction: 2 s on 4 vCPUs (AMD EPYC).", "Our DFT code, PBE-based global hybrid single point with band energies, 2 runs (32 atoms, bands at 1 k-point): 2.1 min (8 k-points) and 3.7 min (18 k-points) on 32 vCPUs (AMD EPYC).", "Our DFT code, range-separated hybrid single point, 2 runs (32 atoms): 89 s (8 k-points) and 5.0 min (18 k-points) on 32 vCPUs (AMD EPYC).", "Our DFT code, r²SCAN+SOC single point with band energies (32 atoms, 12 k-points, with a search for the band edges over many further k-points): 2.1 min on 16 vCPUs (Intel Xeon).", "Our DFT code, PBE-based global hybrid+SOC single point (32 atoms, 8 k-points): 49 min on 32 vCPUs (AMD EPYC)."]}}